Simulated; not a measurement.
{"reaction": "CH3Cl → CH2Cl + H", "what": "Loss of H from chloromethane as a radical, in the gas", "about": "Each species is calculated as one uncharged molecule in vacuum, in its lowest form found, whatever its form in a real solid, liquid or vapour. Molecules are chosen to fill series, and some have never been made.", "series": ["Loss of H from MH3Cl as a radical, in the gas", "Loss of H from CH3Z as a radical, in the gas", "Loss of H from CHₙCl₄₋ₙ as a radical, in the gas"], "method": {"program": "The DFT code, in Gaussian basis sets, with all electrons and scalar relativity (X2C).", "structures": "Shapes, conformers and spins were searched with the learned potential OrbMol-v2. The lowest few of each spin were then relaxed in PBE0-D3(BJ), which also gave the harmonic vibrations. That used x2c-TZVPPall on C and H, and the energies' basis on other atoms.", "energies": "Single points on those structures, each with a search for lower electronic states, in x2c-TZVPPall (quadruple zeta from K on) with added diffuse functions, and with no counterpoise correction. Open shells are unrestricted, and so is a singlet where that lowers it. Each species has the spin that is lowest in ωB97M-V, which is the main method. ωB97M(2) is a double hybrid.", "CCSD(T)": "On restricted Hartree–Fock orbitals, in x2c-TZVPPall, plus MP2's change on going to x2c-QZVPPall with added diffuse functions. Hf to Hg instead have cc-pwCVTZ-PP and cc-pwCVQZ-PP, with core potentials. The valence is correlated, with any shells just under it, and the rest is frozen. It isn't extrapolated to a complete basis.", "thermal_terms": "An ideal gas at 1 bar, of rigid rotors with PBE0-D3(BJ)'s unscaled harmonic vibrations. The entropy of modes under about 100 cm⁻¹ is damped by Grimme's formula. Only one conformer counts, so entropies and free energies of floppy molecules are rough. All the methods share these terms, and the spin–orbit shift.", "charges_and_bond_orders": "Intrinsic charges and spin populations come from the DFT code's own form of intrinsic atomic orbitals, and bond orders are Wiberg–Mayer indices in similar orbitals.", "spin_orbit_coupling": "Only degenerate radicals' first-order lowering is counted, from their PBE0 orbitals, or for a free atom from the DFT code's built-in PBE atom."}, "check_against_measurements": "On 36 measured main-group bond enthalpies (nearly all to H, halogens or alkyls, and none of them to Ga or In), ωB97M-V is off by a mean of 10 kJ/mol (3.1%), and passes the marks that were set beforehand. Its changes between like molecules are 18% off, and 40 of the 40 clear ones have the right sign. The other methods' mean errors are PBE0-D3(BJ) 4.7% on 39, r²SCAN-D4 5.4% on 39, ωB97M(2) 3.3%, CCSD(T) 3.3% on 38. Cases that the two ωB97M functionals were probably fitted to don't count for those.", "check_of_the_search": "Of 139 random reactions that were searched again, with 2.5 times the effort and other random starts, 0 of 263 species and 2 of 32 saddles came out over 4 kJ/mol lower. The largest fall in a barrier was 41 kJ/mol (13%). The reaction enthalpies moved by a mean of 0.1 kJ/mol (0.04%). That leaves out 1 whose repeat hadn't ended.", "products_less_reactants": {"enthalpy_at_298_K_kJ_per_mol": {"ωB97M-V": 414.4, "PBE0-D3(BJ)": 399.3, "r²SCAN-D4": 392.8, "ωB97M(2)": 416.4, "CCSD(T)": 414.6}, "agreement": "The 5 values agree on its sign. They span 24 kJ/mol, or 6% of ωB97M-V's.", "its_parts_kJ_per_mol": {"ωB97M-V electronic energy": 446.3, "spin–orbit shift": 0.0, "PBE0-D3(BJ) zero-point energy": -39.3, "heating to 298 K": 7.3}, "PBE0-D3(BJ)_entropy_at_298_K_J_per_mol_K": 127, "ωB97M-V_Gibbs_energy_at_1_bar_kJ_per_mol": {"298 K": 377, "500 K": 350, "700 K": 321}, "D3(BJ)_dispersion's_part_of_PBE0's_value_kJ_per_mol": 1.0}, "the_broken_bond_in_PBE0-D3(BJ)": {"ligand": "H", "distances_Å": {"C–H": 1.086}, "bond_order": 0.94, "relaxed_force_constant_N_per_m": 543, "ligand's_intrinsic_charge_e": 0.21, "ligand's_Bader_charge_e": 0.05, "electronic_energy_to_part_the_unrelaxed_fragments_kJ_per_mol": 460, "their_relaxation_afterwards_kJ_per_mol": {"the rest": -29, "the ligand": 0}}, "ceilings_on_the_rate": {"method": "A rough ceiling, as no path was searched: the equilibrium constant, times the rate at which the two products would rejoin if every collision of hard spheres 5 Å across did so, and at most kT/h. A barrier to rejoining, a change of spin or the need to line up makes the real rate lower, perhaps by powers of ten. It's the forward rate alone, in the high-pressure limit, so a small molecule at a reactor's pressure can be far slower, and a surface far faster. The rates aren't checked against measurements, and an error of 10 kJ/mol changes one 8-fold at 300 °C. The methods share their entropies, whose error can be tenfold too, and isn't in the spread.", "200 °C": {"log10_of_the_rate_per_s": {"ωB97M-V": -28.4, "PBE0-D3(BJ)": -26.8, "r²SCAN-D4": -26.0, "ωB97M(2)": -28.6, "CCSD(T)": -28.5}, "spread_across_methods_in_powers_of_ten": 2.6, "in_ωB97M-V": {"set_by": "the products' parting", "ΔH_kJ_per_mol": 418, "log10_of_the_prefactor_of_exp(−ΔH/RT)_per_s": 17.8}}, "300 °C": {"log10_of_the_rate_per_s": {"ωB97M-V": -20.4, "PBE0-D3(BJ)": -19.0, "r²SCAN-D4": -18.4, "ωB97M(2)": -20.6, "CCSD(T)": -20.4}, "spread_across_methods_in_powers_of_ten": 2.2, "in_ωB97M-V": {"set_by": "the products' parting", "ΔH_kJ_per_mol": 420, "log10_of_the_prefactor_of_exp(−ΔH/RT)_per_s": 17.9}}, "400 °C": {"log10_of_the_rate_per_s": {"ωB97M-V": -14.7, "PBE0-D3(BJ)": -13.6, "r²SCAN-D4": -13.0, "ωB97M(2)": -14.9, "CCSD(T)": -14.7}, "spread_across_methods_in_powers_of_ten": 1.8, "in_ωB97M-V": {"set_by": "the products' parting", "ΔH_kJ_per_mol": 422, "log10_of_the_prefactor_of_exp(−ΔH/RT)_per_s": 18.0}}}, "species": [{"species": "CH3Cl", "name": "chloromethane", "formula": "CH3Cl", "spin": "singlet", "starts_relaxed": {"by the learned potential": 16, "by DFT, until clearly higher": 3}, "in_PBE0-D3(BJ)": {"bonds_to_the_centre": [{"ligand": "H", "count": 3, "distances_Å": {"C–H": 1.086}, "bond_order": 0.94, "relaxed_force_constant_N_per_m": 543, "ligand's_intrinsic_charge_e": 0.21}, {"ligand": "Cl", "count": 1, "distances_Å": {"C–Cl": 1.774}, "bond_order": 1.01, "relaxed_force_constant_N_per_m": 321, "ligand's_intrinsic_charge_e": -0.11}], "angles_degrees": {"Cl–C–H": [109], "H–C–H": [110]}, "centre's_charge_e": {"intrinsic": -0.52, "Bader": 0.14}, "dipole_moment_D": 1.9, "highest_filled_level_eV": -8.47, "orbital_gap_eV": 8.24, "zero_point_energy_kJ_per_mol": 99.3, "entropy_at_298_K_J_per_mol_K": 234, "strongest_harmonic_infrared_bands_[cm⁻¹,km/mol]": [[755, 24], [1376, 8], [1477, 13], [3085, 22], [3188, 7]], "atoms_Å": "C 0.000 0.000 0.000; H 0.009 0.833 -0.697; H -0.665 0.210 0.833; H 1.005 -0.203 0.360; Cl -0.597 -1.439 -0.849"}}, {"species": "CH2Cl", "name": "chlorodihydridocarbon", "formula": "CH2Cl", "spin": "doublet", "⟨S²⟩_in_ωB97M-V": 0.754, "starts_relaxed": {"by the learned potential": 16, "by DFT, until clearly higher": 3}, "in_PBE0-D3(BJ)": {"bonds_to_the_centre": [{"ligand": "H", "count": 2, "distances_Å": {"C–H": 1.077}, "bond_order": 0.93, "relaxed_force_constant_N_per_m": 582, "ligand's_intrinsic_charge_e": 0.21}, {"ligand": "Cl", "count": 1, "distances_Å": {"C–Cl": 1.686}, "bond_order": 1.24, "relaxed_force_constant_N_per_m": 422, "ligand's_intrinsic_charge_e": 0.04}], "angles_degrees": {"Cl–C–H": [118], "H–C–H": [124]}, "centre's_charge_e": {"intrinsic": -0.46, "Bader": 0.06}, "centre's_intrinsic_spin_population": 0.95, "dipole_moment_D": 1.06, "highest_filled_level_eV": -6.31, "orbital_gap_eV": 4.49, "zero_point_energy_kJ_per_mol": 60.0, "entropy_at_298_K_J_per_mol_K": 246, "strongest_harmonic_infrared_bands_[cm⁻¹,km/mol]": [[236, 69], [865, 30], [1412, 7], [3186, 6]], "atoms_Å": "C 0.000 0.000 0.000; H -0.238 -0.978 -0.384; H -0.404 0.919 -0.392; Cl 1.068 0.100 1.300"}}, {"species": "H", "name": "hydrogen atom", "formula": "H", "smiles": "[H]", "spin": "doublet", "⟨S²⟩_in_ωB97M-V": 0.75}], "run_times": ["search over shapes, conformers and spins, with the learned potential OrbMol-v2, 2 runs (4 to 5 atoms): 15 to 17 s each on 4 vCPUs (AMD EPYC).", "PBE0-D3(BJ) relaxations and vibrations, in the DFT code, 3 runs (1 to 5 atoms): 4 to 35 s each on 4 vCPUs (AMD EPYC, Intel Xeon).", "single points in four functionals, with PBE0's charges and bond orders, in the DFT code, 3 runs (1 to 5 atoms): 7 to 24 s each on 4 vCPUs (AMD EPYC, Intel Xeon).", "CCSD(T) in a triple-zeta basis, and MP2 in a quadruple-zeta one, in the DFT code, 3 runs (1 to 5 atoms): 2 to 11 s each on 4 vCPUs (AMD EPYC).", "PBE0-D3(BJ) single points of the two unrelaxed fragments, in the DFT code (4 atoms): 6 s on 4 vCPUs (AMD EPYC)."]}